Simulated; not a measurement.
{"subject": "Diffusion of one Pt adatom on W(110) under 1.5% of biaxial tension", "series": ["Adatoms on W(110) under 1.5% of biaxial tension, in which the adatom changes", "Pt adatoms on W(110), under strain, in which the biaxial strain changes"], "substrate": "The cell has W₆₄ and one adatom, in 11.12 × 11.12 Å at 109°, and is 22.2 Å high. It was cut from the bcc crystal (a = 3.162 Å in r²SCAN+rVV10), with close-packed rows along x, and its lowest 32 atoms are held. The clean slab was relaxed in each semilocal method, also from one random shake, which found nothing lower by over 0.02 eV. No other reconstruction was tried, whatever the real face does.", "method": {"r²SCAN+rVV10": "Plane-wave PAW in the DFT code, with a cutoff of 570 eV (the middle of a smooth one), 3 × 3 k-points centred on Γ, Gaussian smearing of 0.15 eV extrapolated to zero, and a dipole correction. Sites and saddles were run without spin, unless a test of each found a lower magnetic state. Each site and saddle is converged to 0.03 eV/Å on DFT's own forces, and each saddle's DFT curvature along its path is negative or nearly zero, unless a doubt says otherwise. Forces had an SCF tolerance of 1e-6 eV an atom, which is looser than the default. Each energy had the default, and the program's search for lower electronic states.", "PBEsol": "Converged in the same way at its own lattice constant (-0.2%), with a cutoff of 420 eV. Its points began at r²SCAN+rVV10's, and it had no search of its own for other sites or paths.", "RPBE": "Converged in the same way at its own lattice constant (+1.1%), with a cutoff of 420 eV. Its points began at r²SCAN+rVV10's, and it had no search of its own for other sites or paths.", "search": "The learned potential PET-MAD-S v1.6.0 and then PET-OMAD-S v1.0.0, corrected to this case's 8 r²SCAN+rVV10 points, proposed the structures. From 6 unlike places it found 1 site and traced 2 paths between sites, and 2 exchanges with one surface atom, of which DFT followed the lowest if it came within about 0.6 eV of the hops. Every energy here is DFT's, but which sites a saddle joins, and the stability of each point in other directions, rest on that corrected potential. An exchange that DFT didn't follow can still end far below the adatom's lowest site.", "left_out": "The energies have no zero-point or thermal part, and no spin–orbit coupling. The cell is neutral, and the surface has no defects but those named."}, "known_errors": ["No measurement on a strained, capped, alloyed or partly covered metal was compared. Against 87 measured barriers on flat faces, mostly of metals, r²SCAN+rVV10's median error is 26% (0.08 eV), more often too high than too low, which misses our mark of 20%. Between cases that share an adatom or a substrate and differ by over 0.1 eV, it has the right order in 169 of 186 pairs, with a mean error of 47% of the mean difference. The measurements have errors too, and those of different laboratories sometimes differ severalfold. On the 67 that all three have, the median errors are 25% in r²SCAN+rVV10, 26% in PBEsol and 19% in RPBE.", "Against 26 measured adsorption energies of metal atoms, nearly all on metals, r²SCAN+rVV10's median error is 26% (0.53 eV; always guessing the measured median gives 15%), and it binds too strongly in 21. That misses our mark of 10%.", "A harder search from other starts, begun on another potential, was made for 24 random cases of this sort. It changed none of 31 barriers by over 0.03 eV, and 2 more had a value in only one of the searches. Rearranged structures are only met by chance, and it met one over 0.1 eV below the usual search's lowest in 1 of those cases. In one its lowest site was 1.6 eV (20%) higher.", "In 15 random cases on flat metals, two more layers with a finer k-mesh and more vacuum changed barriers by a mean of 0.01 eV (2% of their mean size) and at most 0.03 eV, and adsorption energies by a mean of 0.04 eV (1% or less of their mean size) and at most 0.14 eV. In 1 case the larger cell gave no barrier. In one more the two cells' lowest sites were unlike structures, 2.8 eV apart.", "In 11 random cases on flat metals, a wider cell changed barriers by a mean of 0.01 eV (3% of their mean size) and at most 0.07 eV, and adsorption energies by a mean of 0.04 eV (1% of their mean size) and at most 0.11 eV. In one more the two cells' lowest sites were unlike structures, 1.1 eV apart."], "meanings": "An adsorption energy is from the clean slab and the free atom, and is negative where the atom binds. A barrier for hopping is the highest saddle on the lowest route that was found from the adatom's lowest site to a copy of it, less that site's energy. A structure counts as rearranged, and not as a site, if an atom of the slab has left its place, or if the adatom lies over 2 Å below where it would touch the slab from above (by covalent radii).", "energies_eV": {"barrier for hopping, in the easiest direction": {"r²SCAN+rVV10": 0.618, "PBEsol": 0.62, "RPBE": 0.525}, "adsorption energy": {"r²SCAN+rVV10": -6.976, "PBEsol": -7.195, "RPBE": -5.972}}, "agreement_between_methods": ["The barrier for hopping spans 0.095 eV among these 3 methods, or 16% of their mean size.", "The adsorption energy spans 1.223 eV among these 3 methods, or 18% of their mean size.", "They agree on the sign of each energy that more than one of them gives."], "rates_per_second": {"about": "At 25, 100, 250 and 400 °C, for crossing one copy of that saddle from the site that its barrier counts from, by transition-state theory with no tunnelling or recrossing. Every method takes r²SCAN+rVV10's prefactors, which treat the adatom alone, on a held slab, as a quantum harmonic oscillator. The prefactors haven't been checked against measurements, and an error of 0.1 eV in a barrier changes a rate 49-fold at 25 °C and 5.6-fold at 400 °C.", "hopping, in the easiest direction": {"prefactor": "4.8e11, 4.8e11, 4.8e11, 4.8e11 (from vibrations of 0.5, 2.7 and 4.4 THz at the site, and 2.7 and 4.7 THz across the saddle)", "r²SCAN+rVV10": "1.7e1, 2.2e3, 5.4e5, 1.1e7", "PBEsol": "1.6e1, 2.0e3, 5.1e5, 1.1e7", "RPBE": "6.4e2, 3.9e4, 4.2e6, 5.6e7", "fastest_over_slowest": "40, 19, 8.2, 5.1"}}, "routes_in_r²SCAN+rVV10": {"barrier for hopping, in the easiest direction": "Routes of this height span the whole plane. On the corrected potential one of them has 1 move, of 2.8 Å, and advances by (-0.9, 2.6) Å."}, "sites_and_saddles_in_r²SCAN+rVV10": {"lowest site": {"place": "a long bridge (the lattice's own site)", "nearest_neighbours_A": "2 W at 2.52, 1 W at 2.87, 1 W at 2.91", "height_over_the_clean_slab's_outermost_atom_A": 1.87, "most_displaced_atom_of_the_slab": "W, by 0.11 Å", "adatom's_Bader_charge_e": -0.83, "adatom's_Hirshfeld_moment_muB": 0.0, "change_in_the_work_function_eV": -0.18, "atoms_around_the_adatom_A": "Pt 0.00 0.00 0.00; W 0.97 1.42 -1.84; W -1.01 -1.39 -1.84; W 1.82 -1.29 -1.82; W -1.86 1.32 -1.82; W -0.02 0.01 -3.98"}, "saddle of the hop": {"energy_over_the_lowest_site_eV": 0.618, "place": "a short bridge", "nearest_neighbours_A": "2 W at 2.46", "height_over_the_clean_slab's_outermost_atom_A": 1.97, "most_displaced_atom_of_the_slab": "W, by 0.10 Å", "adatom's_Bader_charge_e": -0.78, "adatom's_Hirshfeld_moment_muB": 0.0, "change_in_the_work_function_eV": -0.15, "adatom's_rough_share_of_the_motion_along_the_path": 0.95, "atoms_around_the_adatom_A": "Pt 0.00 0.00 0.00; W -1.49 -0.01 -1.96; W 1.49 0.01 -1.96; W -0.47 -2.63 -1.94; W 0.47 2.63 -1.94; W 2.32 -2.62 -1.96; W -2.32 2.62 -1.96"}}, "clean_surface": {"work_function_eV": {"r²SCAN+rVV10": 4.92, "PBEsol": 4.86, "RPBE": 4.61}, "top_layer's_d_band_centre_from_the_Fermi_level_eV": {"r²SCAN+rVV10": {"W": 0.03}}}, "free_atom": {"moment_muB": {"r²SCAN+rVV10": 2.0, "PBEsol": 2.0, "RPBE": 2.0}, "has_fractional_occupations_in": ["PBEsol"]}, "run_times": ["r²SCAN+rVV10 relaxation of a bulk metal in the DFT code (1 atoms): 9 s on 8 vCPUs (AMD EPYC).", "r²SCAN+rVV10 relaxation of a clean slab (64 atoms): 472 s on 16 vCPUs (AMD EPYC).", "search for sites and paths on the learned potential PET-MAD-S v1.6.0 (65 atoms): 158 s on 8 vCPUs (Intel Xeon).", "r²SCAN+rVV10 single points that steer the search in the DFT code, 2 runs (65 atoms): 10 to 18 s each on one H100.", "search for sites and paths on the learned potential PET-OMAD-S v1.0.0, corrected to the DFT points so far, 3 runs (65 atoms): 99 to 148 s each on 8 vCPUs (AMD EPYC, Intel Xeon).", "r²SCAN+rVV10 points that settle a minimum, and its search for lower states, in the DFT code (65 atoms): 45 s on one H100.", "r²SCAN+rVV10 points that settle a saddle, and its search for lower states, in the DFT code (65 atoms): 54 s on one H100.", "r²SCAN+rVV10 single point of a clean slab, with the search for lower states, in the DFT code (64 atoms): 1,141 s on 16 vCPUs (Intel Xeon 6975P-C).", "r²SCAN+rVV10 states of a free atom in the DFT code (1 atoms): 323 s on 8 vCPUs (AMD EPYC).", "r²SCAN+rVV10 single points for the adatom's vibrations in the DFT code, 2 runs (65 atoms): 27 to 29 s each on one H100.", "PBEsol relaxation of a bulk metal in the DFT code (1 atoms): 8 s on 8 vCPUs (AMD EPYC).", "PBEsol relaxation of a clean slab, 2 runs (64 atoms): 21 to 381 s each on 16 vCPUs (AMD EPYC, Intel Xeon).", "PBEsol single point of a clean slab, with the search for lower states, in the DFT code (64 atoms): 325 s on 16 vCPUs (AMD EPYC).", "PBEsol states of a free atom in the DFT code (1 atoms): 16 s on 8 vCPUs (AMD EPYC).", "PBEsol points that settle a minimum, and its search for lower states, in the DFT code (65 atoms): 36 s on one H100.", "PBEsol points that settle a saddle, and its search for lower states, in the DFT code (65 atoms): 28 s on one H100.", "RPBE relaxation of a bulk metal in the DFT code (1 atoms): 7 s on 8 vCPUs (AMD EPYC).", "RPBE relaxation of a clean slab, 2 runs (64 atoms): 24 to 1,897 s each on 16 vCPUs (AMD EPYC, Intel Xeon).", "RPBE single point of a clean slab, with the search for lower states, in the DFT code (64 atoms): 338 s on 16 vCPUs (Intel Xeon 6975P-C).", "RPBE states of a free atom in the DFT code (1 atoms): 24 s on 8 vCPUs (AMD EPYC).", "RPBE points that settle a minimum, and its search for lower states, in the DFT code (65 atoms): 24 s on one H100.", "RPBE points that settle a saddle, and its search for lower states, in the DFT code (65 atoms): 41 s on one H100."]}